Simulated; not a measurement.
{"material": "MgS₀.₄₃₇₅Se₀.₅₆₂₅/In₀.₂₅Al₀.₇₅As on InP(110)", "family": "junctions between semiconductors of different families", "design": {"substrate": "InP", "face": "110", "first": "MgS0.4375Se0.5625", "second": "In0.25Al0.75As"}, "method": "VASP, version 6.6.1. Each layer is strained to the substrate's lattice and relaxed in r²SCAN+rVV10, an alloy as one quasirandom cell of 32 atoms. Its band edges are HSE06's, plus the shift that spin–orbit coupling gives the valence edge at Γ in r²SCAN. An alloy's conduction edge is the centre of its lowest valley, by our own unfolding of the cell's states. A cubic alloy's valence edge comes from the centre of its cell's three top levels, which our own code splits again by the standard three-band formula, with the parent crystals' calculated splitting under that strain and the cell's own strength of spin–orbit coupling. A superlattice of the two, of 24 to 128 atoms and relaxed in r²SCAN, lines them up by the electrostatic potential at its inner atoms. Our own optimiser moves the atoms, and a step whose electrons don't converge is discarded and repeated with another algorithm.", "check_against_measurements": {"summary": "Against 14 measured junctions between families, the barrier for holes missed by 0.38 eV on average and by up to 0.75. Ten have germanium or its tin alloy as one side, six of them from one laboratory, and all ten steps came out too large in size. Only two join a III–V to a II–VI, and both came out about 0.2 eV too small. The other two, with silicon and copper chloride, came out 0.6 eV too small, and silicon-rich layers were left out of these rules after that was seen. Ten were measured on (001), where the offset depends on the interface's make-up, and all were calculated on (110). Barriers for electrons missed by 0.34 on average, their changes were no better than predicting none, and the gaps weren't scored.", "properties": {"barrier for holes": {"bar": "missed, with values 0.38 eV off on average against a bar of 0.34, though its error in a change is 0.17 where predicting no change has 0.49", "least_change_taken_as_resolved": "0.65 eV"}}, "failed": {"barrier for electrons": "an error in a change of 0.34 eV, against a bar of 0.17 and 0.33 for predicting no change"}}, "no_result": "The relaxation of MgS₀.₄₃₇₅Se₀.₅₆₂₅ did not settle in 22 steps.", "run_times": ["r²SCAN+rVV10 relaxation of a strained layer in VASP, with no result: 8,090 s on 16 vCPUs (AMD EPYC).", "r²SCAN+rVV10 relaxation of a strained layer in VASP (32 atoms): 911 s on 16 vCPUs (Intel Xeon)."]}